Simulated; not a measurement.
{"formula": "SrTaO3", "space_group": "P4/mbm", "property": "phonon spectrum", "method": {"name": "harmonic phonons by finite displacements in r²SCAN", "program": "Our DFT code for the forces and phonopy 4.13 for the interpolation, with our own scripts for the force constants and sums", "known_error": "In our tests of r²SCAN, 11 of 136 crystals with a measured structure had an imaginary mode, and in 7 crystals whose lowest mode was at 20i to 73i cm⁻¹, VASP's lay within 9 cm⁻¹ of it."}, "notes": ["The force constants are from frozen waves at 7 distinct wavevectors, on a superlattice that is at least 13 Å across. The softest waves were calculated again with more k-points.", "The electrons are smeared by 0.15 eV, which weakens any anomaly that comes from the Fermi surface.", "The zone's boundary is listed only where a wave doubles the cell.", "In a metal an imaginary mode can depend on the functional: in our test on a compound without moments, one of about 70i cm⁻¹ in r²SCAN was a real 75 in PBEsol.", "The k-points can move a metal's low modes far: in our tests a denser mesh raised one by half in one metal, and made a large imaginary one real in another.", "The dispersion's lines are in the reciprocal axes of the conventional cell, and run from Γ up to the wave that doubles the primitive cell. A point with * is interpolated, which is least sure for the lowest branches, and can make a real mode imaginary.", "A negative frequency is an imaginary one.", "The values leave out spin–orbit coupling."], "caution": "Some of these results are doubtful; see the notes after them.", "structure": {"cell": {"a": 5.68, "c": 4.047}, "sites": [["Sr", "2c", 0, 0.5, 0.5], ["Ta", "2a", 0, 0, 0], ["O", "2b", 0, 0, 0.5], ["O", "4g", 0.2252, 0.7252, 0]], "relaxed_in": "r²SCAN", "starting_structure": "a calculated one from the Alexandria database"}, "values": {"has_imaginary_modes": true, "most_imaginary_frequency_cm-1": -25, "most_imaginary_at": "Z", "highest_frequency_cm-1": 767, "optical_frequencies_at_gamma_cm-1": [88, 91, 91, 112, 112, 115, 117, 127, 205, 205, 306, 306, 307, 307, 319, 342, 342, 350, 378, 378, 421, 587, 621, 622, 622, 640, 708], "frequencies_at_zone_boundary_cm-1": {"Z": [-25, -25, 89, 90, 90, 95, 95, 119, 119, 119, 155, 182, 231, 234, 234, 283, 283, 334, 334, 337, 409, 409, 412, 431, 606, 606, 628, 706, 710, 767], "A": [44, 44, 76, 76, 106, 106, 106, 106, 127, 127, 208, 208, 211, 211, 298, 298, 304, 304, 377, 377, 378, 378, 418, 418, 589, 589, 650, 650, 708, 708], "X": [76, 76, 84, 84, 108, 108, 111, 111, 148, 148, 160, 160, 243, 243, 301, 301, 319, 319, 339, 339, 353, 353, 398, 398, 604, 604, 645, 645, 656, 656], "M": [82, 82, 93, 93, 93, 93, 97, 97, 138, 138, 185, 185, 290, 290, 292, 292, 328, 328, 336, 336, 344, 344, 430, 430, 604, 604, 605, 605, 638, 638], "R": [85, 85, 101, 101, 106, 106, 156, 156, 158, 158, 172, 172, 190, 190, 250, 250, 263, 263, 379, 379, 384, 384, 422, 422, 653, 653, 661, 661, 690, 690]}, "dispersion_cm-1": {"(ζ, 0, 0)": {"ζ = 0": [0, 0, 0, 88, 91, 91, 112, 112, 115, 117, 127, 205, 205, 306, 306, 307, 307, 319, 342, 342, 350, 378, 378, 421, 587, 621, 622, 622, 640, 708], "ζ = 1/4*": [44, 57, 82, 88, 94, 99, 110, 114, 119, 122, 154, 193, 204, 291, 302, 307, 313, 317, 340, 341, 357, 365, 371, 421, 588, 620, 625, 633, 647, 693], "ζ = 1/2": [76, 76, 84, 84, 108, 108, 111, 111, 148, 148, 160, 160, 243, 243, 301, 301, 319, 319, 339, 339, 353, 353, 398, 398, 604, 604, 645, 645, 656, 656]}, "(ζ, ζ, 0)": {"ζ = 0": [0, 0, 0, 88, 91, 91, 112, 112, 115, 117, 127, 205, 205, 306, 306, 307, 307, 319, 342, 342, 350, 378, 378, 421, 587, 621, 622, 622, 640, 708], "ζ = 1/4*": [52, 59, 89, 90, 92, 111, 112, 113, 116, 143, 170, 176, 222, 294, 297, 303, 317, 318, 333, 342, 354, 360, 383, 427, 590, 614, 617, 639, 642, 677], "ζ = 1/2": [82, 82, 93, 93, 93, 93, 97, 97, 138, 138, 185, 185, 290, 290, 292, 292, 328, 328, 336, 336, 344, 344, 430, 430, 604, 604, 605, 605, 638, 638]}, "(0, 0, ζ)": {"ζ = 0": [0, 0, 0, 88, 91, 91, 112, 112, 115, 117, 127, 205, 205, 306, 306, 307, 307, 319, 342, 342, 350, 378, 378, 421, 587, 621, 622, 622, 640, 708], "ζ = 1/4*": [57, 57, 93, 93, 96, 105, 112, 112, 131, 153, 164, 164, 186, 253, 253, 294, 294, 328, 332, 332, 388, 397, 397, 419, 617, 617, 636, 669, 674, 731], "ζ = 1/2": [-25, -25, 89, 90, 90, 95, 95, 119, 119, 119, 155, 182, 231, 234, 234, 283, 283, 334, 334, 337, 409, 409, 412, 431, 606, 606, 628, 706, 710, 767]}}, "density_of_states": {"bin_width_cm-1": 40, "percent_of_modes": [0, 5, 19, 10, 7, 4, 6, 8, 7, 8, 6, 0, 0, 0, 1, 7, 8, 3, 1, 0], "percent_imaginary": "<0.1"}, "mean_frequency_cm-1": null, "zero_point_energy_meV_per_atom": null, "vibrational_entropy_J_per_K_mol_atoms": null, "isochoric_heat_capacity_J_per_K_mol_atoms": null}, "ground_state": {"method": "r²SCAN", "program": "our DFT code", "energy_above_hull_meV_per_atom": 72, "magnetic_order": "none"}, "notes_on_the_results": {"notes": ["There are imaginary modes at 1 of the 7 wavevectors that were calculated. The lowest calculated mode is 25i cm⁻¹ at Z. It has 76% of its kinetic energy on O and 24% on Sr. O moves furthest. So the crystal, as calculated, would distort at 0 K, unless zero-point motion prevents it. Heat can make such a structure stable, which harmonic phonons can't show.", "The sums over the modes don't count as values, since they need every mode to be real. With every imaginary mode taken as a real one of the same size, the sums over the zone give a mean frequency of 307 cm⁻¹, a zero-point energy of 57.0 meV per atom, and at 298 K an entropy of 23.9 and a heat capacity of 20.2 J/(K·mol of atoms). The lowest gap in the spectrum runs from 431 to 587 cm⁻¹.", "It's calculated as a metal, without LO–TO splitting, so if the real crystal has a gap, the top of each band of modes may be too low."]}, "run_times": {"this_property": ["Our DFT code, r²SCAN single point (10 atoms, 720 k-points): 11 s on 4 vCPUs (AMD EPYC).", "Our DFT code, r²SCAN single point, 42 runs: from 16 s (10 atoms, 1,536 k-points) to 2.9 min (20 atoms, 768 k-points) on 16 vCPUs (Intel Xeon), summing to 55 min.", "phonopy, phonon spectrum and thermal properties from given force constants (10 atoms): 2 s on 4 vCPUs (AMD EPYC).", "phonopy, phonon density of states from given force constants (10 atoms): 2 s on 4 vCPUs (AMD EPYC).", "phonopy, phonon dispersion from given force constants (10 atoms): 2 s on 4 vCPUs (AMD EPYC).", "Together these used 15 vCPU-hours."]}}